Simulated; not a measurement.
{"formula": "BiSnBS4", "space_group": "P2_1", "property": "point defect", "of": {"defect": "Be on B's site"}, "method": {"name": "r²SCAN+rVV10 supercell at one k-point, searched from several starting structures in PBEsol, corrected for its size, and set against HSE06's band edges", "program": "VASP 6.6.1, with our DFT code for the band edges and the permittivity, and pydefect 0.10.1 for the correction", "known_error": "Twenty-four acceptors' levels were 0.26 eV from measured ones on average, and mostly too deep; formation energies were 0.5 eV off for Schottky and Frenkel pairs, nearly all in halides, and a like calculation of neutral oxygen vacancies was 0.8 eV off."}, "notes": ["Charges from +1 to −1 were calculated, in a supercell of 56 atoms whose images lie 11.2 Å apart. There, at one mean-value k-point, away from Γ, VASP relaxed ten defect structures with PBEsol, and then, with r²SCAN+rVV10, the best at each charge that the defect held. A relaxation stops, often at its first step in the second functional, once it is predicted to gain under 4 meV more in the first or 8 meV in the second, and that gain is counted. One that runs out of steps may have up to 50 meV left. The size correction (after Kumagai and Oba) uses a static permittivity of 11 to 56 by axis.", "This Be has no valence electron left to give once the defect's charge is −1, so at +1 the further holes are on the host's atoms. Only the nearest neighbours are listed, so longer bonds may be left out.", "The remaining notes are on the crystal's structure and ground state.", "Without spin–orbit coupling, the gap in r²SCAN+rVV10 of a compound of Pb, Bi or Po can be far wider than the real one, as it is in PbTe and Bi₂Te₃.", "With spin–orbit coupling a gap in r²SCAN+rVV10 is usually too narrow, so it needn't be nearer the real one than the gap without."], "caution": "Some of these results are doubtful; see the notes after them.", "values": {"host_band_gap_eV": 2.05, "stable_charges": [1, -1], "further_charges_may_be_stable": true, "transition_levels": [{"charges": "+1/-1", "above_valence_band_eV": 0.45, "below_conduction_band_eV": 1.6}], "formation_energy_with_fermi_level_at_valence_band_top_eV": {"+1": 1.13, "-1": 2.03}, "formation_energy_with_fermi_level_in_mid_gap_eV": 1.01, "growth_for_these_energies": {"favours_the_defect": "most", "chemical_potentials_from_elements_at_0_K_eV": {"Be": -1.95, "B": -0.48}, "in_equilibrium_with": ["solid Bi₂S₃ from the Materials Project", "solid BeS from the Materials Project", "solid Sn₂S₃ from the Materials Project"]}}, "structure": {"cell": {"a": 5.979, "b": 6.267, "c": 9.124, "beta": 107.63}, "sites": [["Bi", "2a", 0.1919, 0, 0.355], ["Sn", "2a", 0.2301, 0.0724, 0.9426], ["B", "2a", 0.3468, 0.4963, 0.3032], ["S", "2a", 0.0651, 0.4929, 0.3398], ["S", "2a", 0.0967, 0.4801, 0.9218], ["S", "2a", 0.4931, 0.251, 0.2826], ["S", "2a", 0.5035, 0.7403, 0.2988]], "relaxed_in": "r²SCAN+rVV10", "starting_structure": "a guess, made by putting other elements into another crystal's structure, and relaxing or resizing it with learned potentials"}, "ground_state": {"method": "r²SCAN+rVV10", "program": "our DFT code", "energy_above_hull_meV_per_atom": 0, "magnetic_order": "none"}, "notes_on_the_results": {"notes": ["Aligned by the mean electrostatic potential, HSE06's valence-band top lies 0.22 eV below r²SCAN+rVV10's, and its conduction-band bottom 0.16 eV above r²SCAN+rVV10's, whose gap is 1.67 eV with the supercell's settings. These values leave out spin–orbit coupling, which narrows the ground state's gap by 0.18 eV. Unless it is said below, a deep level stays put while those edges move, so its depth changes by that edge's shift.", "The level (+1/−1) takes more than one electron at once, but there the charge 0 lies 0.10 eV higher with its hole self-trapped (and its self-interaction taken out), so near that a negative U isn't shown.", "At a charge of −1, it has 3 S at 1.97 to 1.99 Å, where B had 3 S at 1.81 Å. At a charge of +1, it has 3 S at 1.98 to 2.03 Å, where B had 3 S at 1.81 Å, and lies 0.4 Å off the site, and one S atom has moved 1.0 Å towards the defect's site.", "The following capture's numbers are only for information, and aren't settled, since one of its two states is never stable. At a charge of 0 the defect can capture an electron from the conduction-band bottom, which frees 1.70 eV. The atoms then move, by 6.4 amu^½ Å in mass-weighted distance, and give 0.57 eV to phonons, so the emission peaks at 1.13 eV. Of that relaxation, 0.15 eV is the correction for the cell's size, mostly for the ions' polarisation beyond it. The motion and its forces are only those within the cell. By the forces that set off that motion, the phonons' mean energy is 31 meV, and so the Huang–Rhys factor is 18. That makes the band 0.31 eV wide at half its height in the cold, and 0.43 eV at 300 K. The two states' parabolas cross 0.56 eV up, which is the classical barrier to capture without light. Any error in HSE06's gap passes into these energies. This capture is at the level (0/−1), 0.36 eV above the valence-band top and 1.70 eV below the conduction-band bottom. That isn't among the levels above, since the state at a charge of 0 misses being stable by 0.10 eV where it comes nearest. In that state the hole traps itself. 34% of its orbital is on one Sn, with 31% in all on three S nearby. The Sn's 4 bonds to S, of 2.66 to 2.94 Å, shorten by between 0.10 and 0.27 Å. The Sn moves 0.29 Å relative to those neighbours.", "With the Fermi level at the valence-band top, the formation energy is 1.68 eV at a charge of 0. By these runs that charge is never stable.", "With the Fermi level less than 0.02 eV below the conduction-band bottom its energy is below zero, so it would form until it had pushed the Fermi level back."]}, "run_times": {"this_property": ["Our DFT code, r²SCAN single point, 2 runs (14 atoms): 10 s (30 k-points) and 26 s (120 k-points) on 4 vCPUs (AMD EPYC).", "Our DFT code, r²SCAN single point with band energies (14 atoms, 30 k-points, bands at 100 k-points): 16 s on 16 vCPUs (AMD EPYC).", "Our DFT code, r²SCAN single point with band energies, 2 runs (14 atoms, 30 k-points): 22 s (bands at 35 k-points) and 26 s (bands at 40 k-points) on 4 vCPUs (AMD EPYC).", "Our DFT code, HSE06 single point with band energies (14 atoms, 30 k-points, bands at 5 k-points): 88 s on 16 vCPUs (AMD EPYC).", "Our DFT code, r²SCAN single point with band energies (14 atoms, 60 k-points, bands at 4 k-points): 20 s on 4 vCPUs (AMD EPYC).", "Our DFT code, r²SCAN DFPT Γ-point phonons, permittivity and Born charges with their ground state (14 atoms, 60 k-points, further k-points of its own for the field's response): 61 s on 16 vCPUs (AMD EPYC).", "Our DFT code, r²SCAN DFPT Γ-point phonons with their ground state (14 atoms, 200 k-points): 87 s on 16 vCPUs (AMD EPYC).", "pydefect, finite-size charge corrections, 12 runs: 2 to 4 s each on 4 vCPUs (AMD EPYC), summing to 28 s.", "Its runs, timed or not, include those on the perfect crystal, and any on an element, but not those behind its hull of competing phases."]}}